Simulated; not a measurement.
{"formula": "PdS2", "space_group": "Pbca", "property": "Seebeck coefficient against doping and temperature", "of": {"carriers": "electrons"}, "method": {"name": "Boltzmann equation at a constant relaxation time, on HSE06's bands with spin–orbit coupling, as our own script fitted them to its levels and r²SCAN's", "program": "The DFT code and BoltzTraP2 26.3.1", "known_error": "In our tests on five undoped semimetals at 300 K, it had the wrong sign in two, and missed the measured coefficients by 8 to 79 μV/K, while it gave another, Fe₂VAl, a false gap of about 1 eV. In our tests on 16 doped crystals with gaps under 1 eV in r²SCAN, it missed 66 measured coefficients by 20 μV/K in the median, and nine in ten by under 70."}, "notes": ["BoltzTraP2 interpolated the bands from 408 k-points that symmetry leaves distinct, and misses further points near the edges by about 3 meV.", "Each mass is that of one parabolic band with as many electrons and the same conductivity or Seebeck coefficient. Those are of the electrons alone, and count the undoped crystal's own among them.", "The values without an axis are for grains of all orientations side by side.", "While one sign of carrier conducts, the coefficient depends on how the relaxation time changes with energy, and not on its length. The second set of values has scattering in proportion to the density of states, which in doped crystals missed measurements by more, nearly always falling short, and sometimes had the wrong sign.", "Doping only moves the Fermi level in the static crystal's bands, which is crude at 10²¹ per cm³. Phonon drag and polarons are left out, and whether the crystal can be so doped or so heated isn't calculated."], "caution": "Some of these results are doubtful; see the notes after them.", "values": {"net_doping_per_cm3": [1e+18, 1e+19, 1e+20, 1e+21], "seebeck_coefficient_microvolt_per_K": {"300 K": [-554, -358, -173, -66], "600 K": [-657, -460, -268, -112], "900 K": [-304, -507, -324, -146]}, "seebeck_coefficient_with_scattering_by_density_of_states_microvolt_per_K": {"300 K": [-496, -300, -120, -33], "600 K": [-587, -393, -202, -66], "900 K": [32, -422, -258, -95]}, "seebeck_coefficient_by_axis_microvolt_per_K": {"a": {"300 K": [-545, -348, -162, -82], "600 K": [-662, -465, -276, -129], "900 K": [-526, -528, -339, -162]}, "b": {"300 K": [-563, -366, -181, -61], "600 K": [-661, -464, -271, -108], "900 K": [-550, -514, -322, -141]}, "c": {"300 K": [-541, -344, -156, -22], "600 K": [-605, -420, -225, -54], "900 K": [419, -357, -270, -93]}}, "conductivity_over_relaxation_time_1e18_per_ohm_m_s": {"300 K": [0.047, 0.47, 4.5, 35], "600 K": [0.04, 0.4, 3.9, 33], "900 K": [0.074, 0.36, 3.5, 31]}, "conductivity_over_relaxation_time_by_axis_1e18_per_ohm_m_s": {"a": {"300 K": [0.048, 0.47, 4.3, 34], "600 K": [0.039, 0.39, 3.7, 35], "900 K": [0.062, 0.36, 3.5, 34]}, "b": {"300 K": [0.08, 0.8, 7.8, 63], "600 K": [0.071, 0.71, 7.0, 60], "900 K": [0.11, 0.64, 6.2, 55]}, "c": {"300 K": [0.015, 0.15, 1.3, 6.2], "600 K": [0.01, 0.1, 0.95, 5.2], "900 K": [0.055, 0.079, 0.68, 4.4]}}, "undoped_seebeck_coefficient_microvolt_per_K": {"600 K": -39, "900 K": -8}, "undoped_seebeck_coefficient_with_scattering_by_density_of_states_microvolt_per_K": {"600 K": 332, "900 K": 291}, "undoped_seebeck_coefficient_by_axis_microvolt_per_K": {"a": {"600 K": -490, "900 K": -341}, "b": {"600 K": -582, "900 K": -405}, "c": {"600 K": 693, "900 K": 531}}, "undoped_conductivity_over_relaxation_time_1e18_per_ohm_m_s": {"600 K": 0.0024, "900 K": 0.066}, "undoped_conductivity_over_relaxation_time_by_axis_1e18_per_ohm_m_s": {"a": {"600 K": 0.0015, "900 K": 0.044}, "b": {"600 K": 0.0026, "900 K": 0.073}, "c": {"600 K": 0.0029, "900 K": 0.081}}, "undoped_carriers_of_each_sign_per_cm3": {"600 K": 2.9e+16, "900 K": 8.9e+17}, "fermi_level_above_the_conduction_band_bottom_eV": {"300 K": [-0.1, -0.04, 0.03, 0.18], "600 K": [-0.27, -0.15, -0.02, 0.16], "900 K": [-0.42, -0.28, -0.09, 0.13]}, "conductivity_mass_in_electron_masses": {"300 K": [0.59, 0.6, 0.63, 0.82], "600 K": [0.7, 0.71, 0.73, 0.85], "900 K": [0.8, 0.8, 0.81, 0.91]}, "seebeck_mass_in_electron_masses": {"300 K": [1.6, 1.6, 1.6, 2.2], "600 K": [1.8, 1.8, 1.8, 2.1], "900 K": [1.9, 1.9, 1.9, 2.0]}, "highest_power_factor_over_relaxation_time_1e10_W_per_m_K2_s": {"300 K": 15, "600 K": 43, "900 K": 66}, "doping_at_that_power_factor_per_cm3": {"300 K": 1e+21, "600 K": 8e+20, "900 K": 9e+20}, "seebeck_coefficient_at_that_power_factor_microvolt_per_K": {"300 K": -67, "600 K": -128, "900 K": -157}, "with_a_coefficient_of_at_least_100_microvolt_per_K": {"highest_power_factor_over_relaxation_time_1e10_W_per_m_K2_s": {"300 K": 14}, "doping_at_that_power_factor_per_cm3": {"300 K": 2e+20}, "seebeck_coefficient_at_that_power_factor_microvolt_per_K": {"300 K": -144}}, "gap_of_these_bands_eV": 0.86}, "structure": {"cell": {"a": 5.479, "b": 5.562, "c": 7.512}, "sites": [["Pd", "4a", 0, 0, 0], ["S", "8c", 0.1049, 0.1104, 0.4175]], "relaxed_in": "r²SCAN+rVV10", "starting_structure": "a measured one from the Crystallography Open Database"}, "ground_state": {"method": "r²SCAN+rVV10", "program": "dft", "energy_above_hull_meV_per_atom": 0, "magnetic_order": "none"}, "notes_on_the_results": {"notes": ["The bands are r²SCAN's, corrected by a fit to HSE06's own levels at 38 k-points. Near the edges the fit misses a point that is left out of it by about 3 meV, on average.", "The bands have a gap of 0.86 eV, against a gap of 0.08 eV in r²SCAN with spin–orbit coupling. HSE06 was made self-consistent on a thin k-mesh, which can widen a narrow gap by about 0.05 eV.", "Within 0.3 eV of their bottom, the conduction bands have minima at a point near k = (0.4, 0.46, 0) (4 valleys) and at the zone-boundary point k = (0.5, 0.5, 0) (one valley, shared by 2 bands, 0.14 eV higher). Here k is in the reciprocal axes of the conventional cell. Valleys with a barrier of under 15 meV between them count as one.", "The undoped crystal's own electrons and holes change the coefficient by 10 μV/K or more up to 10¹⁹ per cm³ at 900 K, and the second set's often at heavier doping and lower temperature too. Those values hang on the gap, and on giving electrons and holes the same relaxation time.", "The undoped values hang on the gap, and the coefficient above all on the assumption that electrons and holes have the same relaxation time. At 600 and 900 K the two sets disagree even in its sign, so the bands alone don't settle it. At 600 K they hold only for a perfect crystal, since a real one's defects can outnumber so few carriers. At 300 K the gap is too wide for the sums to give them.", "The highest power factor is sought among the dopings of 10¹⁷ to 10²¹ per cm³ that give the coefficient the carriers' own sign, and leave the Fermi level within 0.5 eV of the gap. At 300 K its coefficient is under 100 μV/K in size, so the carriers' own conduction of heat would leave a poor thermoelectric.", "The remaining notes are on the crystal's structure and ground state.", "Learned potentials relaxed some other structures of this formula and put them higher, and DFT didn't calculate them, so one may still be lower.", "In r²SCAN+rVV10, a gap as narrow as this crystal's is often half the real one, or less."]}, "run_times": {"this_property": ["r²SCAN single point, 2 runs (12 atoms): 4 s (36 k-points) and 12 s (200 k-points) on 4 vCPUs (AMD EPYC).", "r²SCAN single point with band energies (12 atoms, 96 k-points, bands at 117 k-points): 8 s on 16 vCPUs (AMD EPYC).", "r²SCAN single point with band energies, 2 runs (12 atoms, 96 k-points, bands at 16 k-points): 8 to 14 s each on 4 vCPUs (AMD EPYC).", "r²SCAN+SOC single point with band energies, 9 runs (12 atoms, 90 k-points): from 22 s (bands at 8 k-points) to 83 s (bands at 39 k-points) on 16 vCPUs (AMD EPYC), summing to 7.6 min.", "Gaussian-process model of a hybrid's correction to the bands, 3 runs: 1 to 2 s each on 4 vCPUs (AMD EPYC), summing to 4 s.", "HSE06+SOC single point with band energies, 2 runs (12 atoms, 3×3×3 k-mesh, light settings): 5.6 min (bands at 12 k-points) and 7.5 min (bands at 18 k-points) on 16 vCPUs (AMD EPYC).", "BoltzTraP2, band interpolation and Boltzmann transport (12 atoms, 8 bands, 408 irreducible k-points): 17 s on 4 vCPUs (AMD EPYC).", "BoltzTraP2, band interpolation and search for valleys (12 atoms, 8 bands, 408 irreducible k-points): 14 s on 4 vCPUs (AMD EPYC).", "Together these used 5.6 vCPU-hours."]}}